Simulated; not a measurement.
{"formula": "Rb2NaAl2(PO4)3", "space_group": "P2_1/c", "property": "band gap", "method": {"name": "HSE06, without phonons or spin–orbit coupling, but for the values that name the coupling", "program": "dft"}, "values": {"band_gap_eV": 6.65, "gap_type": "direct", "valence_top_at": "Γ", "conduction_bottom_at": "Γ", "least_direct_gap_eV": 6.65, "band_gap_with_spin_orbit_eV": 6.65}, "structure": {"cell": {"a": 4.849, "b": 8.198, "c": 28.349, "beta": 90.62}, "sites": [["Rb", "4e", 0.2239, 0.1432, 0.4522], ["Rb", "4e", 0.2382, 0.0207, 0.8292], ["Na", "4e", 0.2802, 0.5524, 0.5462], ["Al", "4e", 0.232, 0.0302, 0.2928], ["Al", "4e", 0.3142, 0.1876, 0.6042], ["P", "4e", 0.1963, 0.6904, 0.4521], ["P", "4e", 0.2576, 0.6614, 0.1428], ["P", "4e", 0.2743, 0.2162, 0.7086], ["O", "4e", 0.0368, 0.128, 0.339], ["O", "4e", 0.0822, 0.0874, 0.7281], ["O", "4e", 0.1179, 0.2243, 0.0589], ["O", "4e", 0.1901, 0.2365, 0.1572], ["O", "4e", 0.2338, 0.508, 0.4587], ["O", "4e", 0.2546, 0.1249, 0.2363], ["O", "4e", 0.2683, 0.6763, 0.6179], ["O", "4e", 0.2805, 0.7098, 0.9947], ["O", "4e", 0.3127, 0.5244, 0.1048], ["O", "4e", 0.349, 0.7515, 0.9067], ["O", "4e", 0.4246, 0.659, 0.793], ["O", "4e", 0.4666, 0.6477, 0.1831]], "relaxed_in": "r²SCAN", "starting_structure": "a calculated one from the Materials Project"}, "ground_state": {"method": "r²SCAN", "program": "dft", "energy_above_hull_meV_per_atom": 0, "band_gap_eV": 5.55, "magnetic_order": "none"}, "notes_on_the_results": {"notes": ["Spin–orbit coupling doesn't change the gap in r²SCAN on this structure, and so is taken not to change HSE06's."], "on_the_method": {"known_error": "In our tests on 19 crystals other than halides to which it gave over 6 eV, HSE06 missed the measured gap, mostly an edge of absorption, by 0.65 eV on average, and was usually too narrow."}}, "run_times": {"this_property": ["HSE06 single point with band energies (80 atoms, 6 k-points, bands at 6 k-points): 90 s on 32 vCPUs (Intel Xeon).", "r²SCAN+SOC single point with band energies (80 atoms, 15 k-points, with a search for the band edges over many further k-points): 2.0 min on 16 vCPUs (Intel Xeon).", "Together these used 79 vCPU-minutes.", "Of these, the runs added for a study of the band edges with spin–orbit coupling (methods run: r²SCAN+SOC) used 31 vCPU-minutes.", "A calculation may also rest on runs that weren't added for it."]}}